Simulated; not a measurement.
{"formula": "RhGeSb", "space_group": "P2_1/c", "property": "electric field gradients and quadrupole couplings", "method": {"name": "r²SCAN", "program": "dft", "known_error": "In our tests on 74 crystals, 83 quadrupole couplings of various elements lay typically 10% from the measured ones, and within 25% four times in five, though small ones can be far off."}, "notes": ["The gradients are for atoms at rest. Vzz is the tensor's principal value of largest size. A coupling is the size of eQVzz/h, for the isotope's tabulated quadrupole moment Q (Stone, IAEA, INDC(NDS)-0833, 2021).", "Spin–orbit coupling is left out, which can move the gradients at and beside Sb. In our tests it moved some heavy elements' by next to nothing, and Bi's in Bi₂Se₃ by over half."], "caution": "Some of these results are doubtful; see the notes after them.", "structure": {"cell": {"a": 6.448, "b": 6.356, "c": 6.401, "beta": 114.35}, "sites": [["Rh", "4e", 0.2159, -0.002, 0.2001], ["Ge", "4e", 0.1439, 0.6527, 0.3241], ["Sb", "4e", 0.3555, 0.1185, 0.6374]], "relaxed_in": "r²SCAN", "starting_structure": "a calculated one from the Alexandria database"}, "values": {"sites": {"Rh": {"Vzz_1e21_V_per_m2": -1.6, "asymmetry": 0.84}, "Ge": {"Vzz_1e21_V_per_m2": -15.0, "asymmetry": 0.19, "isotope": "73Ge", "quadrupole_coupling_size_MHz": 71.3, "highest_NQR_line_MHz": 11.8}, "Sb": {"Vzz_1e21_V_per_m2": -10.8, "asymmetry": 0.62, "Vzz_axis": "at 21° to its shortest bond (to Rh)", "isotope": "121Sb", "quadrupole_coupling_size_MHz": 142, "highest_NQR_line_MHz": 40.1}}}, "ground_state": {"method": "r²SCAN", "program": "dft", "energy_above_hull_meV_per_atom": 89, "magnetic_order": "none"}, "notes_on_the_results": {"notes": ["By Löwdin's projections, Sb's p orbital along the axis of Vzz holds 1.11 electrons, and the two across it 1.01 each on average. These counts move charge from anions to cations, so they compare only between sites with like neighbours, and to about 0.03 electron. In our tests an imbalance of under 0.2 electron followed the gradient poorly.", "At Rh and Ge, a coarser mesh of k-points may change the gradient by up to a quarter, or by 0.04 × 10²¹ V/m² where it is small.", "Where the asymmetry is near 1, Vzz's sign and axis say little."]}, "run_times": {"this_property": ["r²SCAN single point with electric field gradients, 2 runs (12 atoms): 9 s (392 k-points) and 21 s (810 k-points) on 16 vCPUs (AMD EPYC).", "r²SCAN single point (12 atoms, 392 k-points): 20 s on 16 vCPUs (AMD EPYC).", "Together these used 13 vCPU-minutes."]}}